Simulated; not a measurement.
{"formula": "KMgSbTe3", "space_group": "P2_1/m", "property": "effective masses", "method": {"name": "r²SCAN+rVV10 without spin–orbit coupling or phonons, as the bare bands' conductivity masses, averaged over each edge's carriers at 300 K", "program": "The DFT code and BoltzTraP2 26.3.1", "known_error": "In our tests against HSE06 with spin–orbit coupling, r²SCAN's mean masses were 8% off for the electrons of 12 semiconductors and 13% off for the holes of nine, which were mostly too light."}, "notes": ["A carrier's mass is the harmonic mean over directions.", "The distance to the next band is the least at one k-point, among the states within 0.1 eV of the edge.", "Spin–orbit coupling on its heavy atoms can change the masses markedly.", "Coordinates of k are in the reciprocal axes of the conventional cell.", "The remaining notes are on the crystal's structure and ground state.", "The gap in r²SCAN+rVV10 is typically 20 to 30% too narrow, by our tests.", "With spin–orbit coupling a gap in r²SCAN+rVV10 is usually too narrow, so it needn't be nearer the real one than the gap without."], "values": {"electron_mass_mₑ": 0.26, "electron_masses_by_direction_mₑ": {"along b": 0.12, "at 8° from a": 0.46, "at 8° from the normal to the ab plane": 1.8}, "electron_density_of_states_mass_mₑ": 0.41, "effective_density_of_conduction_states_at_300_K_per_cm3": 6.5e+18, "conduction_bottom_at": "zone-boundary point k = (0.5, 0, 0)", "distance_to_the_next_conduction_band_eV": 0.43, "hole_mass_mₑ": 0.64, "hole_masses_by_direction_mₑ": {"along b": 0.26, "at 7° from the normal to the bc plane": 1.5, "at 7° from c": 7.0}, "hole_density_of_states_mass_mₑ": 1.9, "effective_density_of_valence_states_at_300_K_per_cm3": 6.5e+19, "valence_top_at": "near k = (0.02, 0.18, 0.44)", "distance_to_the_next_valence_band_eV": 0.21}, "structure": {"cell": {"a": 9.566, "b": 4.472, "c": 10.385, "beta": 105.91}, "sites": [["K", "2e", 0.203, 0.25, 0.2439], ["Mg", "2e", 0.0892, 0.25, 0.612], ["Sb", "2e", 0.6696, 0.25, 0.123], ["Te", "2e", 0.1125, 0.25, 0.885], ["Te", "2e", 0.5461, 0.25, 0.8404], ["Te", "2e", 0.7867, 0.25, 0.4754]], "relaxed_in": "r²SCAN+rVV10", "starting_structure": "a calculated one from the Alexandria database"}, "ground_state": {"method": "r²SCAN+rVV10", "program": "dft", "energy_above_hull_meV_per_atom": 11, "magnetic_order": "none"}, "run_times": {"this_property": ["r²SCAN+rVV10 single point with band energies, 6 runs (12 atoms, 30 k-points): from 11 s (bands at 258 k-points) to 38 s (bands at 320 k-points) on 16 vCPUs, summing to 2.4 min.", "r²SCAN+rVV10 single point with band energies (12 atoms, 30 k-points, bands at 1 k-point): 19 s on 4 vCPUs (Intel Xeon).", "BoltzTraP2, band interpolation and Boltzmann transport (12 atoms, 3 bands, 779 irreducible k-points): 23 s on 4 vCPUs (Intel Xeon).", "Together these used 42 vCPU-minutes."]}}